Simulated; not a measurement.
{"formula": "Sr2BiVO6", "space_group": "Cmc2_1", "property": "phonon spectrum", "method": {"name": "harmonic phonons by finite displacements in r²SCAN", "program": "The DFT code for the forces and phonopy 4.13 for the interpolation, with our own scripts for the force constants and sums", "known_error": "In our tests of r²SCAN on insulators without moments, the highest optical frequency at Γ, without any longitudinal shift, was typically 1.3% from the measured one (91 crystals) and the entropy at 298 K 1.2% (62), with nine in ten within about 6 and 4%, but one soft polar mode was 30% too low."}, "notes": ["The force constants are from frozen waves at 6 distinct wavevectors, on a superlattice that is at least 11 Å across.", "The LO–TO splitting is from Born charges and ε∞ found by perturbation theory with r²SCAN.", "The optical frequencies at Γ are without the shift of the longitudinal modes.", "The sums over the modes are given whether or not the crystal survives to each temperature, and leave out anharmonicity and thermal expansion.", "An instability between the calculated wavevectors could be missed, as could a weak one to a uniform strain.", "The Debye temperature is that of a Debye spectrum with the same mean frequency, and can lie far from the usual one, which rests on the sound waves.", "The dispersion's lines are in the reciprocal axes of the conventional cell, and run from Γ up to the wave that doubles the primitive cell. A point with * is interpolated, which is least sure for the lowest branches, and can make a real mode imaginary. At ζ = 0 the longitudinal modes have their shift for that direction.", "Wavevectors q are in the reciprocal axes of the conventional cell. After ≡ comes the shortest equivalent one.", "The vibrations are calculated without spin–orbit coupling, which can shift them with such heavy atoms.", "The remaining notes are on the crystal's structure and ground state.", "With spin–orbit coupling a gap in r²SCAN is usually too narrow, so it needn't be nearer the real one than the gap without."], "structure": {"cell": {"a": 9.411, "b": 12.299, "c": 5.716}, "sites": [["Sr", "8b", 0.1968, 0.1094, 0], ["Bi", "4a", 0, 0.4164, 0.0179], ["V", "4a", 0, 0.1846, 0.4513], ["O", "4a", 0, 0.0552, 0.336], ["O", "4a", 0, 0.1874, 0.7507], ["O", "8b", 0.1431, 0.4951, 0.7572], ["O", "8b", 0.1475, 0.2456, 0.3352]], "relaxed_in": "r²SCAN", "starting_structure": "a calculated one from the Open Quantum Materials Database"}, "values": {"has_imaginary_modes": false, "highest_frequency_cm-1": 875, "optical_frequencies_at_gamma_cm-1": [66, 70, 83, 83, 90, 97, 100, 114, 118, 125, 129, 130, 132, 134, 136, 149, 153, 157, 165, 178, 184, 188, 200, 207, 223, 226, 231, 248, 252, 283, 290, 310, 318, 342, 346, 354, 362, 363, 374, 389, 391, 393, 406, 447, 447, 458, 459, 520, 548, 782, 798, 804, 817, 826, 843, 845, 850], "highest_longitudinal_frequency_at_gamma_cm-1": 875, "frequencies_at_zone_boundary_cm-1": {"q = (1, 0, 0) ≡ (0, 1, 0)": [30, 40, 43, 59, 64, 79, 82, 86, 96, 99, 99, 100, 121, 127, 128, 133, 148, 150, 155, 161, 165, 169, 173, 182, 192, 211, 218, 218, 235, 236, 251, 251, 286, 288, 314, 324, 344, 355, 357, 359, 371, 377, 384, 403, 410, 426, 426, 435, 448, 458, 533, 552, 799, 801, 808, 820, 836, 845, 849, 861], "q = (1/2, 1/2, 0)": [43, 44, 48, 55, 63, 69, 87, 94, 100, 102, 110, 117, 119, 122, 129, 130, 138, 141, 151, 151, 169, 170, 177, 180, 201, 204, 208, 228, 233, 234, 249, 252, 287, 292, 309, 324, 341, 346, 361, 364, 367, 378, 393, 398, 405, 424, 427, 453, 454, 457, 525, 552, 788, 805, 819, 823, 839, 846, 851, 853], "q = (1, 0, 1/2)": [52, 52, 61, 61, 68, 68, 84, 84, 98, 98, 107, 107, 124, 124, 136, 136, 139, 139, 161, 161, 166, 166, 171, 171, 182, 182, 226, 226, 229, 229, 311, 311, 323, 323, 342, 342, 348, 348, 348, 348, 377, 377, 396, 396, 410, 410, 430, 430, 474, 474, 509, 509, 796, 796, 822, 822, 846, 846, 860, 860], "q = (1/2, 1/2, 1/2)": [52, 52, 60, 60, 78, 78, 89, 89, 98, 98, 107, 107, 122, 122, 130, 130, 140, 140, 157, 157, 165, 165, 176, 176, 179, 179, 220, 220, 231, 231, 306, 306, 320, 320, 342, 342, 348, 348, 359, 359, 377, 377, 395, 395, 410, 410, 427, 427, 482, 482, 509, 509, 798, 798, 814, 814, 847, 847, 865, 865], "q = (0, 0, 1/2)": [53, 53, 60, 60, 72, 72, 94, 94, 97, 97, 114, 114, 125, 125, 128, 128, 134, 134, 158, 158, 162, 162, 168, 168, 181, 181, 224, 224, 225, 225, 309, 309, 310, 310, 341, 341, 354, 354, 357, 357, 371, 371, 395, 395, 413, 413, 437, 437, 483, 483, 509, 509, 798, 798, 820, 820, 847, 847, 862, 862]}, "dispersion_cm-1": {"(ζ, 0, 0)": {"ζ = 0": [0, 0, 0, 66, 70, 83, 83, 90, 98, 100, 114, 118, 129, 130, 130, 132, 134, 136, 149, 154, 157, 165, 178, 188, 200, 207, 218, 223, 226, 239, 250, 252, 283, 290, 310, 318, 342, 346, 354, 362, 372, 383, 389, 393, 406, 417, 447, 447, 458, 479, 520, 548, 782, 804, 817, 826, 843, 845, 850, 857], "ζ = 1/2*": [27, 41, 50, 55, 65, 80, 82, 92, 101, 102, 113, 114, 119, 120, 127, 128, 139, 141, 150, 161, 161, 169, 177, 181, 195, 207, 216, 228, 231, 233, 249, 252, 285, 289, 312, 322, 346, 350, 353, 366, 366, 383, 390, 401, 407, 420, 428, 452, 453, 458, 528, 549, 784, 806, 818, 828, 839, 847, 847, 856], "ζ = 1": [30, 40, 43, 59, 64, 79, 82, 86, 96, 99, 99, 100, 121, 127, 128, 133, 148, 150, 155, 161, 165, 169, 173, 182, 192, 211, 218, 218, 235, 236, 251, 251, 286, 288, 314, 324, 344, 355, 357, 359, 371, 377, 384, 403, 410, 426, 426, 435, 448, 458, 533, 552, 799, 801, 808, 820, 836, 845, 849, 861]}, "(0, ζ, 0)": {"ζ = 0": [0, 0, 0, 66, 70, 83, 83, 90, 97, 114, 114, 118, 125, 129, 130, 132, 136, 148, 149, 153, 159, 165, 184, 186, 199, 200, 207, 223, 231, 231, 248, 252, 283, 290, 310, 319, 342, 346, 362, 363, 366, 374, 389, 391, 406, 413, 447, 448, 459, 460, 520, 559, 798, 804, 817, 825, 838, 843, 845, 853], "ζ = 1/2*": [19, 29, 46, 54, 65, 71, 84, 95, 100, 104, 106, 107, 119, 128, 129, 132, 145, 150, 155, 157, 160, 163, 184, 185, 190, 206, 215, 220, 232, 234, 249, 252, 284, 290, 310, 324, 343, 349, 359, 364, 369, 377, 382, 399, 409, 414, 442, 442, 453, 458, 525, 557, 799, 805, 808, 828, 835, 845, 846, 857], "ζ = 1": [30, 40, 43, 59, 64, 79, 82, 86, 96, 99, 99, 100, 121, 127, 128, 133, 148, 150, 155, 161, 165, 169, 173, 182, 192, 211, 218, 218, 235, 236, 251, 251, 286, 288, 314, 324, 344, 355, 357, 359, 371, 377, 384, 403, 410, 426, 426, 435, 448, 458, 533, 552, 799, 801, 808, 820, 836, 845, 849, 861]}, "(0, 0, ζ)": {"ζ = 0": [0, 0, 0, 66, 74, 83, 83, 90, 97, 100, 114, 118, 125, 130, 130, 134, 136, 140, 150, 153, 157, 165, 178, 184, 188, 200, 212, 223, 226, 231, 248, 265, 283, 308, 318, 342, 346, 354, 362, 363, 374, 389, 391, 393, 402, 433, 447, 447, 458, 459, 520, 548, 782, 798, 815, 826, 843, 845, 850, 875], "ζ = 1/4*": [33, 33, 63, 64, 79, 81, 82, 86, 87, 109, 112, 113, 121, 125, 131, 131, 141, 143, 147, 150, 157, 164, 166, 180, 186, 196, 221, 223, 223, 228, 279, 291, 293, 315, 316, 348, 350, 351, 356, 366, 373, 382, 392, 393, 404, 431, 440, 452, 452, 472, 514, 535, 787, 805, 810, 836, 839, 845, 850, 872], "ζ = 1/2": [53, 53, 60, 60, 72, 72, 94, 94, 97, 97, 114, 114, 125, 125, 128, 128, 134, 134, 158, 158, 162, 162, 168, 168, 181, 181, 224, 224, 225, 225, 309, 309, 310, 310, 341, 341, 354, 354, 357, 357, 371, 371, 395, 395, 413, 413, 437, 437, 483, 483, 509, 509, 798, 798, 820, 820, 847, 847, 862, 862]}}, "density_of_states": {"bin_width_cm-1": 50, "percent_of_modes": [3, 13, 15, 13, 7, 4, 8, 11, 7, 3, 3, 0, 0, 0, 0, 2, 9, 3]}, "mean_frequency_cm-1": 318, "mean_frequency_by_element_cm-1": {"Sr": 136, "Bi": 113, "V": 419, "O": 396}, "debye_temperature_of_the_mean_frequency_K": 611, "widest_gap_cm-1": 223, "branch_groups": [{"branches": 30, "range_cm-1": [0, 239], "kinetic_energy_percent": {"Sr": 39, "O": 33, "Bi": 19}}, {"branches": 20, "range_cm-1": [248, 484], "kinetic_energy_percent": {"O": 92}}, {"branches": 2, "range_cm-1": [507, 559], "kinetic_energy_percent": {"O": 97}}, {"branches": 8, "range_cm-1": [782, 875], "kinetic_energy_percent": {"O": 74, "V": 26}}], "zero_point_energy_meV_per_atom": 59.2, "vibrational_free_energy_meV_per_atom": {"50 K": 59, "100 K": 56, "200 K": 43, "298 K": 21, "600 K": -82, "1000 K": -275}, "vibrational_entropy_J_per_K_mol_atoms": {"50 K": 2.7, "100 K": 7.9, "200 K": 17.4, "298 K": 24.7, "600 K": 40.0, "1000 K": 52.2}, "isochoric_heat_capacity_J_per_K_mol_atoms": {"50 K": 4.9, "100 K": 10.4, "200 K": 16.8, "298 K": 19.9, "600 K": 23.3, "1000 K": 24.3}, "isochoric_specific_heat_at_298_K_J_per_g_K": 0.375, "mean_on_site_force_constant_N_per_m": {"Sr": 117, "Bi": 241, "V": 812, "O": 196}, "rms_displacement_along_one_axis_at_298_K_Å": {"Sr": 0.101, "Bi": 0.088, "V": 0.088, "O": 0.115}, "rms_displacement_along_one_axis_at_0_K_Å": {"Sr": 0.042, "Bi": 0.032, "V": 0.041, "O": 0.064}, "rms_displacement_by_axis_at_298_K_Å": {"Sr": {"a": 0.097, "b": 0.113, "c": 0.092}, "Bi": {"a": 0.097, "b": 0.087, "c": 0.081}, "V": {"a": 0.092, "b": 0.091, "c": 0.082}, "O": {"a": 0.116, "b": 0.121, "c": 0.106}}}, "ground_state": {"method": "r²SCAN", "program": "dft", "energy_above_hull_meV_per_atom": 0, "magnetic_order": "none"}, "notes_on_the_results": {"notes": ["The zone's boundary is listed only where a wave doubles the cell. The softest mode there has 71% of its kinetic energy on Sr and 17% on O. O moves furthest.", "The remaining notes are on the crystal's structure and ground state.", "Without spin–orbit coupling, a wide gap in r²SCAN of an oxide of Bi is typically within about 10% of the measured edge of absorption."]}, "run_times": {"this_property": ["r²SCAN single point (20 atoms, 64 k-points): 29 s on 4 vCPUs (AMD EPYC).", "r²SCAN single point, 145 runs: from 8 s (20 atoms, 64 k-points) to 38 s (40 atoms, 32 k-points) on 16 vCPUs (AMD EPYC), summing to 59 min.", "r²SCAN DFPT permittivity and Born charges with their ground state (20 atoms, 32 k-points, further k-points of its own for the field's response): 25 s on 16 vCPUs (AMD EPYC).", "phonopy, phonon spectrum and thermal properties from given force constants (20 atoms): 5 s on 4 vCPUs (AMD EPYC).", "phonopy, phonon density of states from given force constants (20 atoms): 2 s on 4 vCPUs (AMD EPYC).", "phonopy, phonon dispersion from given force constants (20 atoms): 2 s on 4 vCPUs (AMD EPYC).", "Together these used 16 vCPU-hours."]}}